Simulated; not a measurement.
{"kind": "a ferroelectric domain wall in a random alloy", "material": "Al₀.₈₇₀Sc₀.₁₃₀N", "phase": "wurtzite (P6₃mc), whose non-polar parent has flat hexagonal layers. That phase is assumed, and needn't be the stable one, nor switch in practice", "condition": "on its own relaxed lattice", "wall": "180° wall on (10-10), the zigzag inversion boundary IDB*", "method": "Plane-wave PAW DFT at 0 K, with no applied field and no zero-point energy, in the DFT code, whose builds are named with the runs below. The main method is r²SCAN+rVV10, on whose forces the structures were relaxed. The periodic cell has 216 sites and two walls, and is 25 Å long. It holds one random arrangement (number 2), with the guests spread evenly over the planes, and its lattice is the single domain's, relaxed in the host's shape. The wall's energy is the mean of four walls, from two cells in which the domains have changed places, so that the alloy's local preference for either domain cancels. One wall was then put at four places, 2.7 Å apart, which climbing elastic bands join, with the wall held flat, so that all the rows of atoms in one plane reverse together. A wall that moves row by row meets lower barriers. The learned potential PET-MAD proposed starts and steps. It relaxed 6 shaken copies of each single domain, 11 of each place of the wall and several starting paths for each band, and DFT tried the lowest. A copy of a single domain in which a row had reversed wasn't counted, though in a rich alloy one can be lower. The values in r²SCAN, PBEsol, LDA and HSE06 are single points on the main method's structures, stretched as each one's lattice of the pure host is, which tend to agree better than separate relaxations would. In a rich alloy the pure host's stretch leaves the other methods under stress. The DFT code's energies are on a shifted 2×2×1 k-mesh, at a cutoff of 540 eV (510 in HSE06). Its search for lower electronic states was on for each of those points, which were closed shells, without spin.", "numerical_checks": "One arrangement in a small cell is only a sample. Along one series of AlScN the wall's energy strayed from a smooth trend by up to about 20%. Barriers hold only for the cell that is named, since in AlN eight lone defects' effects on one changed by 100% of their mean size, on average, in a cell of twice the area.", "series": ["The 180° wall on (10-10), the zigzag inversion boundary IDB*, in AlN alloyed with Sc, in arrangement 2, changing the share of its Al that is replaced", "The 180° wall on (10-10), the zigzag inversion boundary IDB*, in AlN with about 12% of its Al replaced, in arrangement 2, changing the guests"], "lab_check": "No measured barrier or binding energy was found, nor any directly measured wall energy, so those are unchecked. The main method met five of six marks on walls' structure and gap, which were set beforehand. At GaN's (10-10) wall one domain's Ga layers lie 7.5 pm along c from the other's N layers, against a measured 8 ± 1 (7% less), and the wall expands by 4.7 pm, against 0 ± 4, which is the miss (1.7% of the planes' spacing; Labat et al., doi:10.1021/acsnano.5b03857). That plane is lower than (11-20), as is seen. The gap there is unchanged within 0.4%, where luminescence suggests a fall of 0.55% (arXiv:1607.04036). That met its mark only barely, so small changes of a gap shouldn't be trusted. In GaN with 31% Sc, the steps between facing columns are 2% larger for the metals, and 15% smaller for N, than those imaged in a film that its authors modelled at that share (arXiv:2312.08645).", "wall_energy_mJ_per_m2": {"r²SCAN+rVV10": 202, "r²SCAN": 192, "PBEsol": 196, "LDA": 206, "HSE06": 192}, "mean_barrier_of_the_three_steps_in_both_directions_mJ_per_m2": {"r²SCAN+rVV10": 446, "r²SCAN": 445, "PBEsol": 406, "LDA": 428, "HSE06": 440}, "agreement": "The methods agree on the sign of the wall's energy, and span 7% of the largest value. The methods agree on the sign of the mean barrier to one step of the wall, and span 9% of the largest value.", "frame": "The wall lies in the xy plane, with the domain A above it and B below, and a step moves it upwards, so that B grows. From the non-polar parent, A's cations are shifted against its anions towards +x, and B's towards −x, and at a 90° wall both towards +z as well. A row is a line of atoms along x.", "steps": [{"band": 1, "cations_in_the_rows_that_reverse": {"Sc": 2, "Al": 10}, "barrier_upwards_and_downwards_eV": {"r²SCAN+rVV10": [2.375, 2.592], "r²SCAN": [2.385, 2.592], "PBEsol": [2.169, 2.376], "LDA": [2.24, 2.46], "HSE06": [2.347, 2.559]}}, {"band": 2, "cations_in_the_rows_that_reverse": {"Al": 10, "Sc": 2}, "barrier_upwards_and_downwards_eV": {"r²SCAN+rVV10": [2.431, 2.443], "r²SCAN": [2.427, 2.442], "PBEsol": [2.239, 2.236], "LDA": [2.328, 2.323], "HSE06": [2.385, 2.394]}}, {"band": 3, "cations_in_the_rows_that_reverse": {"Al": 11, "Sc": 1}, "barrier_upwards_and_downwards_eV": {"r²SCAN+rVV10": [3.101, 2.907], "r²SCAN": [3.104, 2.915], "PBEsol": [2.83, 2.651], "LDA": [2.934, 2.744], "HSE06": [3.059, 2.866]}}], "in_r²SCAN+rVV10": {"lattice_Å": {"a": 3.162, "c": 5.002}, "shift_between_the_domains_as_a_share_of_the_pure_host's": 0.977, "wall's_area_in_the_cell_Å2": 94.9, "pure_host's_wall_energy_mJ_per_m2": 257, "bonds_and_charges": {"about": "An ion's neighbours are the counter-ions within 1.27 times the mean of its three shortest bonds.", "in_a_single_domain": {"Al": {"ions_by_number_of_neighbours": {"4": 94}, "shortest_mean_longest_bond_Å": [1.844, 1.898, 1.973], "least_and_most_Bader_charge": [2.49, 2.5]}, "N": {"least_and_most_Bader_charge": [-2.5, -2.16]}, "Sc": {"ions_by_number_of_neighbours": {"4": 14}, "shortest_mean_longest_bond_Å": [2.017, 2.057, 2.096], "least_and_most_Bader_charge": [1.88, 1.9]}}, "within_2.9_Å_of_the_walls": {"Al": {"ions_by_number_of_neighbours": {"4": 41}, "shortest_mean_longest_bond_Å": [1.83, 1.892, 2.007], "least_and_most_Bader_charge": [2.49, 2.5]}, "N": {"least_and_most_Bader_charge": [-2.51, -2.19]}, "Sc": {"ions_by_number_of_neighbours": {"4": 7}, "shortest_mean_longest_bond_Å": [2.021, 2.059, 2.139], "least_and_most_Bader_charge": [1.89, 1.9]}}}}, "gap_on_the_k-mesh,_which_misses_Γ,_in_a_single_domain_and_with_the_walls_eV": {"r²SCAN+rVV10": [4.81, 4.71], "HSE06": [5.73, 5.62]}, "structure_in_r²SCAN+rVV10": {"about": "The atoms within 2.9 Å of the plane where the domains were joined, in Å.", "cell": [[10.003, 0.0, 0.0], [0.0, 9.485, 0.0], [-0.015, 1.564, 24.694]], "atoms": ["Sc -0.288 6.297 -1.827", "N 2.707 6.338 -1.837", "Al -0.345 -0.029 -1.860", "N 2.731 0.018 -1.815", "Al -0.318 3.207 -1.850", "N 2.748 3.144 -1.850", "Al 4.638 6.358 -1.866", "N 7.648 6.328 -1.842", "Al 4.655 -0.011 -1.761", "N 7.794 -0.154 -1.907", "Al 4.655 3.163 -1.849", "N 7.822 3.349 -1.915", "Al 2.164 7.908 -0.943", "N 0.262 8.012 -0.893", "Al 2.097 1.612 -0.986", "N 0.091 1.583 -0.976", "Al 2.245 4.721 -0.921", "N 0.355 4.618 -0.842", "Al 7.142 7.878 -0.957", "N 5.212 7.881 -0.912", "Sc 7.375 1.600 -0.946", "N 5.237 1.606 -0.946", "Al 7.111 4.779 -0.969", "N 5.191 4.764 -1.067", "Al 0.316 7.884 0.974", "N 2.209 7.769 0.916", "Al 0.257 1.630 0.948", "N 2.139 1.744 0.865", "Al 0.400 4.721 1.015", "N 2.407 4.757 1.001", "Al 5.357 7.914 0.961", "N 7.303 7.905 0.957", "Al 5.369 1.580 0.950", "N 7.296 1.584 1.113", "Sc 5.132 4.761 0.971", "N 7.271 4.741 0.936", "Sc 2.730 9.511 1.799", "N -0.177 9.490 1.867", "Al 2.819 3.142 1.881", "N -0.263 3.185 1.888", "Al 2.836 6.354 1.913", "N -0.246 6.301 1.856", "Al 7.896 9.466 1.881", "N 4.776 9.491 1.683", "Al 7.838 3.200 1.888", "N 4.698 3.013 1.929", "Al 7.845 6.306 1.831", "N 4.715 6.498 1.983"]}, "run_times": ["r²SCAN+rVV10 relaxation of the unit cell, with starts or steps proposed by the learned potential PET-MAD, and its Berry phases (4 atoms): 26 s on 8 vCPUs (AMD EPYC).", "r²SCAN+rVV10 relaxations and elastic bands of a clean wall in the DFT code, with starts or steps proposed by the learned potential PET-MAD (36 atoms): 259 s on 8 vCPUs (AMD EPYC).", "r²SCAN+rVV10 single points, with a search for lower electronic states (36 atoms): 39 s on 8 vCPUs (AMD EPYC).", "r²SCAN+rVV10 relaxations of the alloy's two single domains, in the DFT code, with starts or steps proposed by the learned potential PET-MAD (216 atoms): 238 s on 16 vCPUs (AMD EPYC).", "r²SCAN+rVV10 relaxations of the alloy with the wall at one place, in the DFT code, with starts or steps proposed by the learned potential PET-MAD, 5 runs (216 atoms): 122 to 169 s each on 16 vCPUs (AMD EPYC).", "r²SCAN+rVV10 elastic bands of one step of the wall, in the DFT code, with starts or steps proposed by the learned potential PET-MAD, 3 runs (216 atoms): 888 to 1,364 s each on 16 vCPUs (AMD EPYC).", "r²SCAN+rVV10 single points, with a search for lower electronic states (216 atoms): 859 s on 16 vCPUs (AMD EPYC).", "r²SCAN relaxation of the unit cell, with starts or steps proposed by the learned potential PET-MAD, and its Berry phases (4 atoms): 22 s on 8 vCPUs (AMD EPYC).", "r²SCAN single points, with a search for lower electronic states (216 atoms): 662 s on 16 vCPUs (AMD EPYC).", "PBEsol relaxation of the unit cell, with starts or steps proposed by the learned potential PET-MAD, and its Berry phases (4 atoms): 20 s on 8 vCPUs (AMD EPYC).", "PBEsol single points, with a search for lower electronic states (216 atoms): 164 s on 16 vCPUs (AMD EPYC).", "LDA relaxation of the unit cell, with starts or steps proposed by the learned potential PET-MAD, and its Berry phases (4 atoms): 17 s on 8 vCPUs (AMD EPYC).", "LDA single points, with a search for lower electronic states (216 atoms): 186 s on 16 vCPUs (AMD EPYC).", "HSE06 relaxation of the unit cell, with starts or steps proposed by the learned potential PET-MAD (4 atoms): 19 s on 8 vCPUs (AMD EPYC).", "HSE06 single points, with a search for lower electronic states (216 atoms): 123 s on one H200."]}